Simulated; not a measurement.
{"formula": "Sc2Si2O7", "space_group": "C2/m", "property": "effective masses", "method": {"name": "r²SCAN without spin–orbit coupling or phonons, as the bare bands' conductivity masses, averaged over each edge's carriers at 300 K", "program": "The DFT code and BoltzTraP2 26.3.1"}, "notes": ["A carrier's mass is the harmonic mean over directions.", "The distance to the next band is the least at one k-point, among the states within 0.1 eV of the edge.", "Coordinates of k are in the reciprocal axes of the conventional cell.", "The remaining notes are on the crystal's structure and ground state.", "The gap in r²SCAN is typically 20 to 30% too narrow, by our tests."], "caution": "Some of these results are doubtful; see the notes after them.", "values": {"electron_mass_mₑ": 2.2, "electron_masses_by_direction_mₑ": {"along b": 1.8, "at 8° from the normal to the bc plane": 2.2, "at 8° from c": 2.7}, "electron_density_of_states_mass_mₑ": 2.1, "effective_density_of_conduction_states_at_300_K_per_cm3": 7.6e+19, "conduction_bottom_at": "zone-boundary point k = (0, 1, 0)", "distance_to_the_next_conduction_band_eV": 0.56, "hole_mass_mₑ": 3.9, "hole_masses_by_direction_mₑ": {"at 31° from a": 1.9, "along b": 7.8, "at 31° from the normal to the ab plane": 8.0}, "hole_density_of_states_mass_mₑ": 6.0, "effective_density_of_valence_states_at_300_K_per_cm3": 3.7e+20, "valence_top_at": "Γ", "distance_to_the_next_valence_band_eV": 0.03}, "structure": {"cell": {"a": 6.514, "b": 8.499, "c": 4.688, "beta": 102.8}, "sites": [["Sc", "4g", 0, 0.3097, 0], ["Si", "4i", 0.224, 0, 0.408], ["O", "2c", 0, 0, 0.5], ["O", "4i", 0.3939, 0, 0.7205], ["O", "8j", 0.236, 0.1576, 0.2132]], "relaxed_in": "r²SCAN", "starting_structure": "a measured one from the Crystallography Open Database"}, "ground_state": {"method": "r²SCAN", "program": "dft", "energy_above_hull_meV_per_atom": 0, "magnetic_order": "none"}, "notes_on_the_results": {"on_the_method": {"known_error": "We have no test on bands as narrow as its holes', whose masses depend strongly on the functional, and whose real carriers often hop as small polarons, while in our tests the electrons' masses of 12 semiconductors were 8% off HSE06's."}}, "run_times": {"this_property": ["r²SCAN single point with band energies, 2 runs (11 atoms, 80 k-points): 6 s (bands at 125 k-points) and 6 s (bands at 113 k-points) on 4 vCPUs (AMD EPYC).", "r²SCAN single point with band energies, 3 runs (11 atoms, 80 k-points): from 4 s (bands at 297 k-points) to 10 s (bands at 320 k-points) on 16 vCPUs, summing to 21 s.", "BoltzTraP2, band interpolation and Boltzmann transport (11 atoms, 4 bands, 495 irreducible k-points): 10 s on 4 vCPUs (AMD EPYC).", "Together these used 7.1 vCPU-minutes."]}}